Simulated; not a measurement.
{"step": "CH2* → CH* + H*", "face": "ScSi(010)", "about": "Part of a network of reactions for the thermal atomic layer deposition of ScSi on itself. The slab was cut from the crystal at rev-vdW-DF2's lattice (a = 3.975, b = 9.870, c = 3.658 Å), and is 7.6 Å thick, with its lowest 50% of atoms held and Sc and Si outermost. In rev-vdW-DF2 it had the lowest surface energy of 26 endings of 9 low-index faces that aren't polar, each in its smallest cell, at chemical potentials midway between those of the film's equilibria with its two neighbouring solids. In rev-vdW-DF2's tests of this slab with Cl, CO and an adatom, a finer k-mesh than the energies' moved an energy of adsorption by up to 0.01 eV (0.6%), a wider cell (where the site was the same) by 0.007 eV (0.3%), and more held layers by 0.02 eV (1.1%), where the percentages are of those energies' mean size. Its low work function can bring the program's warning of density in the vacuum, but 7.5 Å more vacuum moved the energies of HN(CH₃)₂, CH₃ and Br by at most 0.001 eV (0.1% of their binding).", "method": "Plane-wave PAW DFT in our DFT code. rev-vdW-DF2 made the structures and vibrations, from starts that learned potentials proposed, and r²SCAN+rVV10, optB88-vdW and RPBE are single points on those structures. optB88-vdW is close kin to rev-vdW-DF2, so their agreement shows little, and RPBE has no dispersion, so it binds large fragments too weakly. A star marks what is adsorbed. Each fragment is alone in its cell on a clean face, where a film that grows is crowded and rough. Energies are electronic, with no zero-point energy unless they say so. The slab is Sc32Si32, with its lowest 32 atoms held, in a cell of 1.16 nm² by 22.5 Å, with a dipole correction. Its k-mesh is 2×2 shifted for structures and 3×3 for energies, which are extrapolated from a Gaussian smearing of 0.2 eV. Each energy had a search for lower electronic states. rev-vdW-DF2's also tested for a magnet, and the other methods have spin only where it found one. Wavenumbers are with the slab held still, so by the reduced mass the stretch of a bond to one of its atoms is too low, by up to about half where that atom is much the lighter. Reactants and products are each at their lowest found, and apart, from runs that aren't among those timed here. Atoms count as bonded within 1.22 times the sum of their covalent radii plus 0.1 Å, and hollows of different stacking aren't told apart.", "search": "The learned potential PET-MAD began 18 scans and 40 guesses with the bonds half made, and refined the lowest, which it also tried at 24 other places. Another learned potential climbed from 32 copies of the lowest tops. DFT tried 3 of the lowest paths, and a lower one may exist. Moves between sites and conformers are taken to be faster than the step. One calculator jumped between all these structures, which is the likely cause of any warning on its trajectory's energy.", "known_errors": ["Against 15 barriers of small molecules on Ru, Rh, Ir and NiAl, derived from measurements (three are those of functionals that match molecular beams, one of them RPBE), the mean absolute error was 0.41 eV (46% of the mean size) in rev-vdW-DF2, 0.50 (55%) in r²SCAN+rVV10, 0.35 (39%) in optB88-vdW and 0.16 (18%) in RPBE. On average rev-vdW-DF2 put the 7 from the gas 0.56 eV (77%) too low, the 5 splittings on the surface 0.29 eV (31%) too low and the 3 recombinations 0.28 eV (22%) too high. In rev-vdW-DF2, 29 differences between them of over 0.2 eV (0.87 on average) were 58% off, and 86% had the right sign. So rev-vdW-DF2 missed our pass mark (0.2 eV and 25%, with differences under 50% off and 85% right in sign). RPBE met it. Trends between faces are barely tested. No measured case had a halogen, a precursor or a large ligand, or was on Mo or a silicide.", "A random 162 steps were searched again on PET-MAD alone, about three times as hard and from another seed. In rev-vdW-DF2 its top was over 0.1 eV lower (about 14% of a typical barrier) in 24, and that much higher in 11. Only 10 of the lower ones were converged saddles that lead to the products, and those were at most 0.5 eV lower.", "As a test of the program alone, VASP made r²SCAN+rVV10 single points on the same structures for 1099 steps of smaller fragments without spin. Its barriers differed from our DFT code's by a mean 0.004 eV (0.6% of their mean size), and by at most 0.03."], "outcome": "The top is a saddle that was converged on DFT's forces, with a negative curvature along its mode. DFT relaxations from its two sides gave the structures before and after it. Those could stop at 0.05 eV/Å, so either may be a shelf and no true minimum.", "top_above_the_reactants_eV": {"rev-vdW-DF2": 0.93, "r²SCAN+rVV10": 1.01, "optB88-vdW": 0.93, "RPBE": 1.0, "range": "0.08 eV, 8% of their mean size (0.08 eV without RPBE)"}, "reaction_energy_eV": {"rev-vdW-DF2": -0.17, "r²SCAN+rVV10": -0.21, "optB88-vdW": -0.22, "RPBE": -0.18, "range": "0.05 eV, 26% of their mean size (0.05 eV without RPBE)", "signs": "agree"}, "rates": {"about": "By transition-state theory, at kT/h over the highest in free energy of the top and the two sides, with no tunnelling, diffusion or count of equivalent paths. Where two fragments meet, a constant is per site, and is to be multiplied by both coverages. The adsorbate's atoms vibrate harmonically on a rigid slab, with imaginary modes and those under 50 cm⁻¹ raised to that, which understates the entropy of what is loosely bound.", "°C": [200, 300, 400], "forward": {"rev-vdW-DF2_zero_point_change_to_the_top_eV": -0.14, "rev-vdW-DF2_prefactor_over_the_top_at_300_°C_per_s": "5.8e+12", "log10_rate_constant_per_s": {"rev-vdW-DF2": [4.3, 5.8, 6.9], "r²SCAN+rVV10": [3.4, 5.1, 6.3], "optB88-vdW": [4.3, 5.8, 6.9], "RPBE": [3.5, 5.2, 6.3], "range": [0.9, 0.7, 0.6], "range_without_RPBE": [0.9, 0.7, 0.6]}}, "backward": {"rev-vdW-DF2_zero_point_change_to_the_top_eV": -0.03, "rev-vdW-DF2_prefactor_over_the_top_at_300_°C_per_s": "1.1e+13", "log10_rate_constant_per_s": {"rev-vdW-DF2": [1.6, 3.6, 5.0], "r²SCAN+rVV10": [0.3, 2.5, 4.1], "optB88-vdW": [1.0, 3.1, 4.6], "RPBE": [0.7, 2.9, 4.4], "range": [1.3, 1.1, 0.9], "range_without_RPBE": [1.3, 1.1, 0.9]}}}, "in_rev-vdW-DF2": {"apart": {"CH2*": "C to 2 Sc and 1 Si", "CH*": "C to 2 Sc and 1 Si", "H*": "H to 2 Sc"}, "along_the_path": {"before": {"eV_against_the_top_on_the_structures_mesh": -0.85, "parting_C1–H3_Å": 1.11, "bonded": "C to 2 Sc and 1 Si"}, "top": {"eV_against_the_top_on_the_structures_mesh": 0.0, "parting_C1–H3_Å": 1.65, "bonded": "C to 3 Sc and 1 Si; H to 2 Sc"}, "after": {"eV_against_the_top_on_the_structures_mesh": -1.02, "parting_C1–H3_Å": 2.93, "bonded": "C to 2 Sc and 1 Si; H to 2 Sc"}}, "at_the_top": {"bonds_to_the_slab_Å": {"C1–Si(s)": [1.85], "C1–Sc(s)": [2.35, 2.7, 2.72], "H3–Sc(s)": [2.02, 2.24]}, "own_bonds_Å": {"C1–H2": 1.11}, "bader_charge_e": -1.85, "bader_charges_e": {"C1": -1.45, "H2": -0.01, "H3": -0.39}, "work_function_eV": {"clean": 2.93, "with_it": 3.08}, "d_band_centre_of_the_bonded_atoms_when_clean_eV": 1.38, "largest_move_of_a_slab_atom_Å": 0.43, "wavenumbers_cm-1": "1075i 199 285 491 577 738 772 1202 2891", "structure_Å": "C1 0.00 0.00 0.98; H2 0.38 0.62 1.81; H3 1.26 -1.02 1.29; Si(s) 0.33 0.03 -0.85; Sc(s) -2.18 -0.06 0.10; Sc(s) 0.54 -2.50 0.11; Sc(s) 0.10 2.54 0.03; Sc(s) 2.88 -0.07 0.06"}}, "run_times": ["a search for a fragment's poses with the learned potential PET-MAD (67 atoms): 125 s on 16 vCPUs (Intel Xeon).", "a search for a step's saddles with the learned potential PET-MAD (67 atoms): 470 s on 16 vCPUs (Intel Xeon).", "rev-vdW-DF2 search for a saddle and its ends in our DFT code, with the learned potential PET-MAD choosing the steps (67 atoms): 834 s on 16 vCPUs (AMD EPYC).", "rev-vdW-DF2 relaxation of a slab in our DFT code (64 atoms): 66 s on 16 vCPUs (Intel Xeon).", "rev-vdW-DF2 single point on a slab in our DFT code, with a search for lower electronic states, 3 runs (64 to 67 atoms): 38 to 219 s each on 16 vCPUs (AMD EPYC, Intel Xeon).", "r²SCAN+rVV10 single point on a slab in our DFT code, with a search for lower electronic states, 2 runs (64 to 67 atoms): 108 to 267 s each on 16 vCPUs (AMD EPYC, Intel Xeon).", "optB88-vdW single point on a slab in our DFT code, with a search for lower electronic states, 2 runs (64 to 67 atoms): 47 to 90 s each on 16 vCPUs (AMD EPYC, Intel Xeon).", "RPBE single point on a slab in our DFT code, with a search for lower electronic states, 2 runs (64 to 67 atoms): 36 to 60 s each on 16 vCPUs (Intel Xeon).", "searches for saddles and their ends with a learned potential, and not DFT (67 atoms): 19 s on one shared H100.", "rev-vdW-DF2 force constants of an adsorbate by finite differences in our DFT code (67 atoms): 747 s on 16 vCPUs (Intel Xeon)."]}